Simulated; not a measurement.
{"formula": "SrZn3", "space_group": "Cmcm", "property": "electric field gradients and quadrupole couplings", "method": {"name": "r²SCAN", "program": "dft", "known_error": "In our tests on 74 crystals, 83 quadrupole couplings of various elements lay typically 10% from the measured ones, and within 25% four times in five, though small ones can be far off."}, "notes": ["The gradients are for atoms at rest. Vzz is the tensor's principal value of largest size. A coupling is the size of eQVzz/h, for the isotope's tabulated quadrupole moment Q (Stone, IAEA, INDC(NDS)-0833, 2021). A site's number counts its element's sites in the structure's order."], "caution": "Some of these results are doubtful; see the notes after them.", "values": {"sites": {"Sr": {"Vzz_1e21_V_per_m2": 5.77, "asymmetry": 0.28, "isotope": "87Sr", "quadrupole_coupling_size_MHz": 42.5, "highest_NQR_line_MHz": 7.04}, "Zn1": {"Vzz_1e21_V_per_m2": 4.33, "asymmetry": 0.16, "Vzz_axis": "along b", "isotope": "67Zn", "quadrupole_coupling_size_MHz": 12.8, "highest_NQR_line_MHz": 3.81}, "Zn2": {"Vzz_1e21_V_per_m2": 4.06, "asymmetry": 0.57, "Vzz_axis": "along b", "isotope": "67Zn", "quadrupole_coupling_size_MHz": 12.0, "highest_NQR_line_MHz": 3.4}}}, "structure": {"cell": {"a": 4.174, "b": 11.365, "c": 7.311}, "sites": [["Sr", "4c", 0, 0.0414, 0.25], ["Zn", "4c", 0, 0.7621, 0.25], ["Zn", "8f", 0, 0.3221, 0.0662]], "relaxed_in": "r²SCAN", "starting_structure": "a calculated one from the Alexandria database"}, "ground_state": {"method": "r²SCAN", "program": "dft", "energy_above_hull_meV_per_atom": 18, "magnetic_order": "none"}, "notes_on_the_results": {"notes": ["At Sr, a coarser mesh of k-points may change the gradient by up to a quarter, or by 0.04 × 10²¹ V/m² where it is small."]}, "run_times": {"this_property": ["r²SCAN single point with electric field gradients, 2 runs (8 atoms): 17 s (1,080 k-points) and 28 s (2,240 k-points) on 16 vCPUs (Intel Xeon)."]}}